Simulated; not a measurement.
{"formula": "CaLaFeVO6", "space_group": "P1", "property": "Bader charges", "method": {"name": "r²SCAN+U (U = 2.5 eV on Fe and 1 eV on V), with Bader's analysis of the density", "program": "our DFT code", "known_error": "In our tests on over 100 crystals, our DFT code's and VASP's mean charges of an element differed by 0.01 e in the median, and by about 0.3 e at most, in perchlorates, where our DFT code's match a calculation with all the electrons."}, "notes": ["Sites are numbered by element in the order of the structure's list, and are given only where an element's atoms differ by 0.05 e or more.", "A Bader charge is not an oxidation state: in a salt it's usually smaller, and in an alloy it also counts how the atoms share the space.", "Our own script averages the atoms' charges, and gives any maximum of the density on a bond between two like atoms of a non-metal or metalloid to those atoms.", "The remaining notes are on the crystal's structure and ground state.", "In our tests on oxides, the gap in r²SCAN with a U missed measured ones by 0.5 eV on average, and was about as often too wide as too narrow.", "r²SCAN+U can choose the wrong magnetic order, or give one to a crystal that really has none."], "caution": "The crystal's structure or ground state is in some doubt; see the notes after the results.", "structure": {"cell": {"a": 5.442, "b": 5.438, "c": 12.292, "alpha": 102.56, "beta": 102.3, "gamma": 91.4}, "sites": [["Ca", "1a", 0, 0, 0], ["Ca", "1a", 0.3358, 0.3351, 0.6665], ["Ca", "1a", 0.6669, 0.6658, 0.3325], ["La", "1a", 0.1491, 0.1744, 0.3249], ["La", "1a", 0.4836, 0.5078, 0.991], ["La", "1a", 0.8187, 0.8437, 0.6579], ["Fe", "1a", 0.0733, 0.5882, 0.1599], ["Fe", "1a", 0.7407, 0.257, 0.4956], ["Fe", "1a", 0.9073, 0.4227, 0.8279], ["V", "1a", 0.2393, 0.7542, 0.4941], ["V", "1a", 0.4086, 0.9239, 0.8277], ["V", "1a", 0.572, 0.0874, 0.1616], ["O", "1a", 0.0316, 0.552, 0.9944], ["O", "1a", 0.06, 0.4907, 0.5235], ["O", "1a", 0.1198, 0.709, 0.8038], ["O", "1a", 0.1127, 0.632, 0.3301], ["O", "1a", 0.2028, 0.213, 0.8254], ["O", "1a", 0.282, 0.2916, 0.1594], ["O", "1a", 0.3649, 0.8875, 0.6623], ["O", "1a", 0.3918, 0.8215, 0.189], ["O", "1a", 0.4308, 0.0217, 0.4715], ["O", "1a", 0.4427, 0.9658, 0.9946], ["O", "1a", 0.5334, 0.5527, 0.4925], ["O", "1a", 0.6095, 0.6281, 0.8255], ["O", "1a", 0.6971, 0.2205, 0.326], ["O", "1a", 0.702, 0.1314, 0.8563], ["O", "1a", 0.7651, 0.3508, 0.1361], ["O", "1a", 0.7784, 0.2983, 0.6611], ["O", "1a", 0.8651, 0.8828, 0.1594], ["O", "1a", 0.9478, 0.9589, 0.4911]], "relaxed_in": "r²SCAN+U (U = 2.5 eV on Fe and 1 eV on V)", "starting_structure": "a calculated one from the Materials Project"}, "values": {"mean_charges_e": {"Ca": 1.61, "La": 2.15, "Fe": 1.91, "V": 2.21, "O": -1.31}, "charges_of_unlike_sites_e": {"O1": -1.34, "O2": -1.29, "O3": -1.28, "O4": -1.33, "O5": -1.33, "O6": -1.33, "O7": -1.32, "O8": -1.29, "O9": -1.28, "O10": -1.32, "O11": -1.33, "O12": -1.33, "O13": -1.33, "O14": -1.28, "O15": -1.28, "O16": -1.34, "O17": -1.33, "O18": -1.33}, "mean_basin_volumes_Å3": {"Ca": 11.7, "La": 17.2, "Fe": 7.2, "V": 6.6, "O": 12.1}}, "ground_state": {"method": "r²SCAN+U", "program": "our DFT code", "energy_above_hull_meV_per_atom": 26, "magnetic_order": "antiferromagnetic"}, "notes_on_the_results": {"notes": ["The remaining notes are on the crystal's structure and ground state.", "The lowest calculated mixture of competing phases rests on the fitted energy of Fe, with which that metal's compounds are usually off by 0.1 eV for each of its atoms, and seldom by over 0.3. Alloys and other metal-rich compounds of Fe are left out in r²SCAN+U, and one of them might lower the mixture."]}, "run_times": {"this_property": ["Our DFT code, r²SCAN+U single point with Bader charges (60 atoms, 60 k-points, spin-polarised): 11 min on 16 vCPUs (AMD EPYC)."]}}